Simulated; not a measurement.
{"material": "amorphous Sn₄₀Zn₂₈In₂₇Ge₅ oxide", "family": "amorphous oxide semiconductors", "design": {"base": "Sn", "second": "In", "second_percent": 27, "third": "Zn", "third_percent": 28, "fourth": "Ge", "fourth_percent": 5}, "nominal_atomic_percent": {"Ge": 1.93, "In": 10.44, "O": 61.32, "Sn": 15.47, "Zn": 10.83}, "method": "The learned potential PET-MAD-S 1.6 cooled 6 melts of about 98 atoms (starting temperature 3200 to 4000 K) at 70 to 88 K/ps, with its pressure corrected to DFT's, to 45% of their starting temperature, and then to 300 K in a few ps. r²SCAN+rVV10 then relaxed each glass's atoms and volume at 0 K. Springs kept the hot anions from pairing. So fast a quench leaves more disorder than a real glass has, and the composition may really crystallise or unmix. VASP then calculated the cells in r²SCAN+rVV10 at one k-point, without spin. A cell counts as relaxed if no force is over 0.15 eV/Å. A learned potential proposes how the ions follow a strain or a field, and directions in which it slides are pinned. That can leave one cell's modulus a fifth too high. The moduli are Voigt's averages, an upper bound. Neighbours are counted within 1.32 times the cation's usual distance to its three nearest anions, and their means are over the cations. The mean bond length averages each kind of bond's median. The formation energy is from the elements' crystals and molecules, whose runs had their own cutoff and k-meshes, with no correction. The electrons' responses are plain r²SCAN's. ε∞ is from our DFT code, by perturbation theory on a 3×3×3 mesh, with the cells as VASP had relaxed them. The ions' part of κ is VASP's, with Born charges from a finite field at one k-point. The spectrum is VASP's, of independent electrons on a 3×3×3 mesh, with the empty bands raised by HSE06's shift. Tauc's line is fitted where α is 30,000 to 200,000 per cm, and no gap is given where it ends well below the cells' lowest transitions. The index is at 633 nm, from our DFT code's ε∞, with that spectrum's dispersion.", "check_against_measurements": {"summary": "Against measurements on dense films and bulk glasses of oxides and oxynitrides, this method's mean error, and its root-mean-square error in a change, were: density 1% low and 5% (45 cases); Young's modulus 18% low and 21% (29 cases); index 1% high and 3% (34 cases); dielectric constant κ 3% low and 37% (76 cases); Tauc gap 13% low and 23% (31 cases, and 1 with no value). Over amorphous materials of all sorts, they were 1% high and 2% for 50 bond lengths, and 1% high and 13% for 53 coordination numbers. No formation energy or thermal conductivity was compared. Those cases had ε∞ from VASP's finite field at one k-point, so the index and κ with our DFT code's ε∞ haven't been compared with measurements.", "properties": {"density": {"bar": "met", "least_change_taken_as_resolved": "12%"}, "Young's modulus": {"bar": "missed, with an error in a change of 21% (23% among films), against a bar of 11% and 64% for predicting no change", "least_change_taken_as_resolved": "26%"}, "refractive index": {"bar": "missed, with an error in a change of 4.1% among films, against a bar of 3.5% and 19% for predicting no change", "least_change_taken_as_resolved": "7%"}, "dielectric constant κ": {"bar": "missed, with an error in a change of 37% (45% among films), against a bar of 15% and 90% for predicting no change", "least_change_taken_as_resolved": "57%"}, "mean bond length": {"bar": "missed, with an error in a change of 2.7% among films, against a bar of 2% and 22% for predicting no change", "least_change_taken_as_resolved": "4%"}, "mean coordination number": {"bar": "missed, with an error in a change of 13% (15% among films), against a bar of 10% and 69% for predicting no change", "least_change_taken_as_resolved": "17%"}}}, "density_g_per_cm3": {"mean": 6.439, "standard_error": 0.044, "cells": 6}, "youngs_modulus_gpa": {"mean": 119.874, "standard_error": 3.822, "cells": 6}, "refractive_index": {"mean": 2.133, "standard_error": 0.002, "cells": 4}, "static_dielectric_constant": {"mean": 15.59, "standard_error": 0.52, "cells": 4}, "mean_coordination": {"mean": 5.465, "standard_error": 0.041, "cells": 6}, "mean_bond_length_angstrom": {"mean": 2.072, "standard_error": 0.003, "cells": 6}, "formation_energy_ev_per_atom": {"mean": -1.731, "standard_error": 0.005, "cells": 6}, "reuss_lower_bound_on_youngs_modulus_gpa": 110.34, "neighbours": {"Ge": {"O": {"number": 4.909, "median_distance_angstrom": 1.819}}, "In": {"O": {"number": 5.871, "median_distance_angstrom": 2.169}}, "O": {"Ge": {"number": 0.15, "median_distance_angstrom": 1.819}, "In": {"number": 1.008, "median_distance_angstrom": 2.169}, "Sn": {"number": 1.482, "median_distance_angstrom": 2.067}, "Zn": {"number": 0.812, "median_distance_angstrom": 2.008}}, "Sn": {"O": {"number": 5.879, "median_distance_angstrom": 2.067}}, "Zn": {"O": {"number": 4.578, "median_distance_angstrom": 2.008}}}, "notes_on_the_results": {"remarks": ["HSE06's highest filled and lowest empty levels at Γ, which may be a defect's, lie 2.11, 2.42, 2.19, 2.47 eV apart in the cells. It puts the six levels on each side of the gap 1.17 eV further apart, on average, than r²SCAN does.", "No Tauc gap is given, since the fitted line ends below the cells' lowest transitions.", "The cells' own indices are 2.127, 2.136, 2.136, 2.131, and those cells' mean density is 6.439 g/cm³."]}, "run_times": ["r²SCAN response to a field in our DFT code, 4 runs (96 to 98 atoms): 27 to 30 s each on one H100."]}